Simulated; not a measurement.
{"property": "capture of carriers at a defect's level", "host": "zinc-blende GaAs", "formula": "GaAs", "space_group": "F-43m", "defect": "Cu on a site of Ga next to Ga on a site of As", "symbol": "Cu_Ga–Ga_As", "level": "(0/-1)", "series": ["Capture at the levels of Cu_Ga–Ga_As in zinc-blende GaAs", "Capture at the (0/-1) level of Cu_Ga in zinc-blende GaAs, alone and with a neighbouring defect", "Capture at the (0/-1) level of Ga_As in zinc-blende GaAs, alone and with a neighbouring defect"], "method": "Every value is calculated by DFT, and not measured, in our plane-wave PAW DFT code. Each is under its method's name: the screened hybrid HSE06; DD-r²SCAN, which is r²SCAN with a share of 1/ε∞ = 0.086 of unscreened exact exchange; the middle-range hybrid HISS; or plain r²SCAN, whose gap is too narrow. The cell has 216 sites, on r²SCAN's lattice, with one mean-value k-point and smooth cutoffs centred on 360 eV (HSE06 and HISS) and 450 eV (DD-r²SCAN and r²SCAN). The defect's runs and the band edges take large frozen cores for As. Each charge's start came from a search of many sites, shapes and spins in r²SCAN and HSE06, on an earlier build. HSE06 relaxed those starts. To find two states that a downhill path joins, one charge's structure is then given the other charge and relaxed. Each method relaxed both states at those spins, and followed each along the line through the minima, with closed shells kept unpolarised. Lower electronic states were searched for at both minima's structures, and not at the other points. The points take a looser SCF tolerance than the default, which moved a test's energy by under 0.2 meV. Where the carrier leaves its orbital on the defect, the difference of the two curves is extended as a straight line. Levels have Kumagai and Oba's correction (Phys. Rev. B 89, 195205), and count from that method's own band edges. The ions beyond the cell are added, as a second vibration that a point charge displaces, to the relaxation energies, Huang–Rhys factors, light, barriers and cross-sections. Cross-sections follow Alkauskas, Yan and Van de Walle (Phys. Rev. B 90, 075202), on each method's anharmonic curves. All take HSE06's electron–phonon coupling with the bands within 26 meV of the edge, uncorrected for the cell's charge, and a point charge's Sommerfeld factor at HSE06's harmonic mean mass. That analysis is by our own code. There is no spin–orbit coupling, dispersion term, vibrational entropy or narrowing of the gap by vibrations.", "lab_check": {"result": "This kind missed most of the marks that were set before it was compared with measurements. Only its levels passed. The figures are HSE06's, mostly for Si, Ge and GaN, and no gate oxide or silicon nitride was checked.", "levels": "Passed in HSE06 and DD-r²SCAN, and missed in the other two. 55 of 57 were found, and missed by 0.13 eV on average (10% of the gap), and by up to 0.67. DD-r²SCAN's missed by 0.13, HISS's by 0.18 and r²SCAN's by 0.28. Differences within a host missed by 0.14 eV, which is 90% of their mean size, though those over 0.2 eV had the right sign in 93% of pairs. The only three in oxides (Ga₂O₃ and ZnO) were all about 0.4 eV too shallow (34 to 71% of their depth). HSE06's gaps of GaN and AlN are 8% too narrow, and the other hybrids' 5 to 16% too wide. Oxides' gaps may be further off.", "relaxation_energies": "Missed. 20 were too large by 0.17 eV on average (53% of the measured mean), as an offset and not a factor, and the other hybrids' were larger still. In GaN about 0.07 eV of that comes from how the measured ones are defined. Changes within a host were good to 28%, and those over 0.1 eV had the right sign in 96% of pairs. Ten phonon energies were 37% too low, largely as they leave out the ions beyond the cell.", "light": "Missed. All 16 energies were too low, by 0.45 eV on average (17%; DD-r²SCAN's missed by 12% and HISS's by 11%) and by up to 1.3 in ZnO, though changes over 0.2 eV within a host all had the right sign. Ten widths in GaN were within 11% on average, but their order was unreliable.", "cross_sections": "Missed badly. 30 of 44 got a value. The 16 that release under three times their relaxation energy were off by a median factor of 10, and by up to 10⁵. The other 14 were off by a median factor of about 6,000, and by up to 10¹⁰ or more, nearly all too low, as were all 7 at attractive centres.", "barriers": "Missed. The cross-sections' own had a value for only 11, which missed by 0.02 eV on average, or as much as their size. Of the 16 classical barriers on the curves, 8 were under 0.1 eV, and the rest were 0.12 to 2.3 eV. So a high barrier or a small cross-section here doesn't show that the real capture is slow."}, "known_error": "A random sample, of 69 levels of 25 defects, was repeated in HSE06 in a cell about twice as large, at one k-point. In gaps over 2 eV the levels moved by 0.3% of the gap on average, the relaxation energies by 1.5% of their mean and the barriers by 5% of theirs. In narrower gaps those were 1.3%, 7% and 27%, the last mostly in a few cases. Cross-sections typically moved under twofold, but at worst by over 10⁵ (in Ge). By the later, fuller set of those repeats, about one in nine distances between the minima, and one in seven Huang–Rhys factors, moved by 10% or more. Searching 26 crossings in all coordinates changed their barriers by about 20% of their mean, and lowered 5 by over 0.1 eV. In a small cell, VASP's HSE06 repeated 172 sums of the two relaxation energies to 0.3% of their mean in the wider gaps, and to 0.5% in the narrower. In one more it ended in another electronic state, and was 55% higher. A barrier that rests on an extended curve is rough. Searching 61 defects again, with three times the random moves, found a lower state at 7 of their 183 stable charges (4%).", "definitions": "Q is the mass-weighted distance along the straight line from the higher charge's minimum (x = 0) to the lower's (x = 1). A charge's relaxation energy is its energy at the other's structure above its own minimum. Its phonon energy is from the cell's curvature along Q about that minimum, and its Huang–Rhys factor counts the phonons in its relaxation. A barrier on the curves is the least classical energy at which the two states meet, with the carrier at its band's edge. Tunnelling or a crossing off the line can make a real activation energy far lower, and a repulsive centre's field adds to it. Marcus's is (released − λ)²/4λ, for the mean relaxation energy λ, where the two are within twofold. A capture is inverted if it releases more than the final charge's relaxation energy. Light's energies are vertical ones, between the level and that band's edge. They're given where they lie in the gap and both charges keep the carrier on the defect, and don't show that it glows. A width is at half height, for a Gaussian. It takes one vibration along the line for all those in the cell, and so is narrower than they would give wherever soft and stiff ones both take part. A cross-section is for direct capture by many phonons alone, into one final structure, and is the coefficient over √(3kT/m), with the density-of-states mass. It leaves out capture through excited or hydrogen-like states, other vibrations, Auger capture and light, so a real one can be far larger. The carrier is taken to be in its band, though many oxides trap holes by themselves. A host's atom between the sites, with an empty site beside it, has sometimes just swung aside by about 1 Å, with its bonds whole. A small v is a vacancy.", "notes_with_values_in_HSE06_unless_they_name_another_method": ["Some of these results are doubtful; see the notes after them."], "band_gap_eV": {"HSE06": 1.35, "DD-r²SCAN": 1.35, "HISS": 1.72, "r²SCAN": 0.96}, "level_above_valence_band_eV": {"HSE06": 0.45, "DD-r²SCAN": 0.4, "HISS": 0.59, "r²SCAN": 0.29}, "distance_between_the_minima_u½Å": {"HSE06": 6.26, "DD-r²SCAN": 1.93, "HISS": 7.19, "r²SCAN": 1.56}, "longest_move_of_an_atom_Å": {"HSE06": 0.56, "DD-r²SCAN": 0.13, "HISS": 0.69, "r²SCAN": 0.08}, "part_of_each_relaxation_energy_from_ions_beyond_the_cell_eV": 0.01, "states": [{"charge": 0, "net_spin_μB": 0, "structure_in_HSE06": "One Ga lies 0.65 Å from a 4-fold site of As, with 1 Cu at 2.45 Å and 2 Ga at 2.46 to 2.48 Å. One Cu lies 0.40 Å from a 4-fold site of Ga, with 3 As at 2.33 to 2.34 Å and 1 Ga at 2.45 Å. Those two atoms are 2.45 Å apart.", "relaxation_energy_eV": {"HSE06": 0.16, "DD-r²SCAN": 0.08, "HISS": 0.31, "r²SCAN": 0.06}, "phonon_energy_meV": {"HSE06": 9, "DD-r²SCAN": 12, "HISS": 10, "r²SCAN": 13}, "Huang_Rhys_factor": {"HSE06": 17.0, "DD-r²SCAN": 5.8, "HISS": 29.0, "r²SCAN": 4.2}}, {"charge": -1, "net_spin_μB": 1, "structure_in_HSE06": "One Ga lies on a 4-fold site of As, with 3 Ga at 2.42 to 2.52 Å and 1 Cu at 2.64 Å. One Cu lies on a 4-fold site of Ga, with 3 As at 2.34 Å and 1 Ga at 2.64 Å. Those two atoms are 2.64 Å apart.", "relaxation_energy_eV": {"HSE06": 0.68, "DD-r²SCAN": 0.12, "HISS": 0.81, "r²SCAN": 0.08}, "phonon_energy_meV": {"HSE06": 18, "DD-r²SCAN": 15, "HISS": 17, "r²SCAN": 15}, "Huang_Rhys_factor": {"HSE06": 38.0, "DD-r²SCAN": 7.3, "HISS": 47.0, "r²SCAN": 4.8}}], "electron_capture": {"reaction": "Cu_Ga–Ga_As(0) + e⁻ → Cu_Ga–Ga_As(-1)", "centre": "neutral", "energy_released_eV": {"HSE06": 0.9, "DD-r²SCAN": 0.95, "HISS": 1.13, "r²SCAN": 0.66}, "barrier_rests_on_an_extended_curve_in": "HSE06 and HISS", "barrier_on_the_curves_eV": {"HSE06": 0.02, "DD-r²SCAN": 0.6, "HISS": 0.06, "r²SCAN": 0.46}, "Marcus's_barrier_eV": {"DD-r²SCAN": 1.81, "r²SCAN": 1.24}, "emitted_light_eV": {"HSE06": 0.22, "DD-r²SCAN": 0.83, "HISS": 0.32, "r²SCAN": 0.58}, "its_width_at_0_K_eV": {"DD-r²SCAN": 0.12, "HISS": 0.18, "r²SCAN": 0.1}, "absorbed_light_that_frees_the_carrier_eV": {"HSE06": 1.06, "DD-r²SCAN": 1.03, "HISS": 1.44, "r²SCAN": 0.73}, "doubts_on_the_cross_section": "The coupling is that of one of several orbitals of nearly the same energy, so the carrier's own may differ. With the coupling at Cu_Ga–Ga_As(0) instead, HSE06 gives 7.6e-17 cm².", "direct_multiphonon_cross_section_at_300_K_cm²": {"HSE06": 7.5e-18, "HISS": 3e-18}, "its_range_among_the_hybrids_in_decades": 0.4, "in_HSE06": {"coupling_eV_per_u½Å": 0.0004, "coupling_taken_at": "Cu_Ga–Ga_As(-1)", "Sommerfeld_factor_at_300_K": 1.0, "coefficient_at_300_K_cm³_per_s": 3.6e-10, "cross_section_cm²": {"150 K": 7.5e-18, "450 K": 6.3e-18}, "its_activation_energy_near_300_K_eV": -0.01}}, "hole_capture": {"reaction": "Cu_Ga–Ga_As(-1) + h⁺ → Cu_Ga–Ga_As(0)", "centre": "attractive", "energy_released_eV": {"HSE06": 0.45, "DD-r²SCAN": 0.4, "HISS": 0.59, "r²SCAN": 0.29}, "barrier_rests_on_an_extended_curve_in": "HSE06, DD-r²SCAN, HISS and r²SCAN", "barrier_on_the_curves_eV": {"HSE06": "0.4 to 0.8, by where the extension begins", "DD-r²SCAN": 0.44, "HISS": "0.3 to 0.6, by where the extension begins", "r²SCAN": 0.27}, "Marcus's_barrier_eV": {"DD-r²SCAN": 0.23, "r²SCAN": 0.18}, "emitted_light_eV": {"HSE06": 0.29, "DD-r²SCAN": 0.32, "HISS": 0.28, "r²SCAN": 0.23}, "its_width_at_0_K_eV": {"HSE06": 0.07, "DD-r²SCAN": 0.08, "HISS": 0.07, "r²SCAN": 0.08}, "absorbed_light_that_frees_the_carrier_eV": {"HSE06": 1.13, "DD-r²SCAN": 0.52, "HISS": 1.4, "r²SCAN": 0.37}, "no_cross_section": "The curves give none."}, "agreement_between_methods": {"the_level_lies": {"in the gap's lower half": "HSE06, DD-r²SCAN, HISS and r²SCAN"}, "the_lower_barrier_on_the_curves_is": {"the hole's": "DD-r²SCAN and r²SCAN"}, "the_electron's_capture_is": {"inverted": "HSE06, DD-r²SCAN, HISS and r²SCAN"}, "the_hole's_capture_is": {"inverted": "HSE06, DD-r²SCAN, HISS and r²SCAN"}, "range_of_λ_among_the_hybrids_as_percent_of_its_mean": 128}, "atoms_in_HSE06": {"orbital_that_takes_the_carrier": "By Löwdin's projections at x = 0.4 and one k-point, which can make like atoms differ, it has 22% on Ga4 (mostly p) and 21% on Ga1 (mostly p), and 12% on the half of the atoms that is furthest from the defect.", "bonds_and_near_distances_that_change_most_Å_from_0_to_-1": ["Ga4–Ga1 3.432 → 2.524", "Ga1–Cu1 2.452 → 2.636", "Ga4–As6 2.407 → 2.485", "Ga4–As4 2.409 → 2.468", "As5–Ga5 2.487 → 2.441", "Ga2–Ga1 2.459 → 2.420"], "columns": "atom | place at x = 0, in Å from the defect's middle | move to x = 1, in Å | moments at x = 0 and 1, in μB | Bader charges likewise", "nearest_atoms": ["Ga1 | 0.89 -0.61 -0.58 | -0.14 -0.41 -0.36 | 0.00 0.18 | 0.24 0.14", "Cu1 | -0.89 0.61 0.58 | 0.08 -0.07 -0.07 | 0.00 0.03 | 0.07 0.11", "As1 | -2.02 1.78 -1.08 | 0.01 -0.03 -0.01 | 0.00 0.00 | -0.74 -0.74", "As2 | -2.00 -1.08 1.74 | 0.02 0.00 -0.03 | 0.00 0.03 | -0.73 -0.72", "As3 | 0.85 1.71 1.70 | -0.04 0.01 0.02 | 0.00 0.03 | -0.73 -0.72", "Ga2 | 2.08 -2.47 0.50 | 0.05 0.07 -0.02 | 0.00 0.00 | 0.56 0.54", "Ga3 | 2.04 0.50 -2.49 | 0.05 -0.03 0.02 | 0.00 0.12 | 0.56 0.58", "Ga4 | -0.88 -2.66 -2.69 | 0.15 0.29 0.22 | 0.00 0.12 | 0.71 0.58", "As4 | -2.07 -3.88 -0.99 | 0.00 0.01 -0.06 | 0.00 0.06 | -0.80 -0.80", "As5 | -2.09 -0.97 -3.90 | -0.04 -0.04 -0.03 | 0.00 0.02 | -0.80 -0.82", "As6 | 0.81 -3.88 -3.89 | -0.07 0.06 0.05 | 0.00 0.02 | -0.80 -0.81", "Ga5 | -3.50 -2.45 -5.32 | -0.01 0.00 -0.01 | 0.00 0.01 | 0.81 0.81"]}, "curves_in_HSE06": {"columns": "x | Q in u½Å | the cell's energy in eV above its own minimum, of Cu_Ga–Ga_As(0) | of Cu_Ga–Ga_As(-1). Brackets mark a point that the curve leaves out, as one charge's electrons are changing their state there or before it, and a dash one that wasn't obtained.", "points": ["-1.85 | -11.58 | 2.692 | –", "-1.47 | -9.17 | 1.454 | –", "-1.06 | -6.64 | 0.667 | –", "-0.54 | -3.35 | 0.142 | (1.214)", "0.00 | 0.00 | 0.000 | 0.666", "0.20 | 1.25 | 0.013 | 0.469", "0.40 | 2.50 | 0.042 | 0.291", "0.60 | 3.75 | 0.075 | 0.145", "0.80 | 5.01 | 0.105 | 0.042", "1.00 | 6.26 | 0.150 | 0.000", "1.38 | 8.67 | (0.612) | 0.380", "1.46 | 9.14 | (0.857) | 0.620", "1.62 | 10.14 | (1.695) | 1.454", "1.76 | 11.00 | (2.911) | 2.673"]}, "host_crystal": {"primitive_cell_Å": ["2.8340 -2.8341 0.0000", "-2.8340 0.0000 -2.8340", "2.8340 2.8341 0.0000"], "supercell_matrix": [[3, 6, 3], [3, 0, 3], [3, 0, -3]], "nearest_image_Å": 17, "means_over_directions_in_r²SCAN": {"optical_permittivity": 11.67, "static_permittivity": 13.6, "mean_longitudinal_optical_phonon_meV": 36}, "masses_of_one_band_and_valley_in_HSE06": {"electron": {"density_of_states": 0.061, "harmonic_mean": 0.061}, "hole": {"density_of_states": 0.58, "harmonic_mean": 0.13}}}, "notes_on_the_results": {"notes_with_values_in_HSE06_unless_they_name_another_method": ["In the search for starts Cu_Ga–Ga_As(0) had another spin within 0.1 eV, so its spin is undecided.", "In r²SCAN the search's lowest Cu_Ga–Ga_As(0) had a net spin of 2 μB, but that method's values here are at HSE06's spin.", "In DD-r²SCAN and r²SCAN an atom ended over 0.25 Å from its start, so the values are for another structure than HSE06's.", "In HISS an atom moves by over 0.6 Å, so one straight vibration describes the change only roughly.", "In this host bonds that should be equal can come out slightly unequal. "]}, "run_times": ["HSE06 relaxation and search for lower electronic states in our DFT code, 3 runs (216 atoms): 38 to 55 s each on one H100.", "HSE06 in our DFT code: both charges' relaxations, the points of both curves, and the searches for lower electronic states (216 atoms): 316 s on one H100.", "HSE06 relaxation of the perfect supercell, and band edges in the primitive cell, in our DFT code (216 atoms): 17 s on one H200.", "HSE06 electron–phonon couplings with the band edges in our DFT code (216 atoms): 256 s on one H100.", "DD-r²SCAN in our DFT code: both charges' relaxations, the points of both curves, and the searches for lower electronic states (216 atoms): 535 s on one H100.", "DD-r²SCAN relaxation of the perfect supercell, and band edges in the primitive cell, in our DFT code (216 atoms): 23 s on one H100.", "HISS in our DFT code: both charges' relaxations, the points of both curves, and the searches for lower electronic states (216 atoms): 433 s on one H100.", "HISS relaxation of the perfect supercell, and band edges in the primitive cell, in our DFT code (216 atoms): 28 s on one H200.", "r²SCAN in our DFT code: both charges' relaxations, the points of both curves, and the searches for lower electronic states (216 atoms): 2,841 s on 32 vCPUs (Intel Xeon 6975P-C).", "r²SCAN relaxation of the perfect supercell, and band edges in the primitive cell, in our DFT code (216 atoms): 41 s on 32 vCPUs (AMD EPYC)."]}